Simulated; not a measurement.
{"material": "amorphous La₂Sn₂O₇ on 4H-SiC", "family": "amorphous insulators on GaN and silicon carbide", "design": {"channel": "4H-SiC", "host": "La", "guest": "Sn", "share": 0.5, "nitrogen": 0}, "what": "one periodic stack of amorphous La₂Sn₂O₇ and 4H-SiC(0001), with two interfaces", "formula": "La16Sn16C120H24O68Si120", "method": "Quenched from the melt with the learned potential PET-MAD, and partly relaxed in r²SCAN with the channel's inner planes held. The barriers use this stack's line-up, HSE06 edges for the channel, and dielectric-dependent PBE0 edges for the vibrating glass. The channel is two mirrored halves, whose backs are capped with hydrogen and face each other across a gap.", "check_against_measurements": {"summary": "Barriers for holes were compared with 18 photoemission values from three groups, mostly of simple oxides on GaN. A change of insulator within one group's values was 0.63 eV off, against 1.03 eV for predicting no change, but among the metal oxides alone it was hardly better than predicting no change. Barriers for electrons failed the same check (1.6 eV off, no better than no change), and oxynitrides, the interface's own dipole and the other properties are unchecked.", "properties": {"barrier for holes": {"bar": "missed, with an error in a change of 0.63 eV, where 0.5 was allowed and predicting no change gives 1.03", "least_change_taken_as_resolved": "0.65 eV"}}, "failed": {"barrier for electrons": "an error in a change of 1.63 eV, against a bar of 0.50 and 1.60 for predicting no change"}}, "known_limit": "Against 12 measured cases on GaN and SiC, ten of this method's conduction edges were within about 0.8 eV, as often high as low. MgO's was about 3 eV too low, and that of an oxide of Al and Ti 1.5 eV too high. So a change in the barrier for electrons between insulators was no better than predicting none.", "caveats": ["By our own rule, a cell is partly crystallised if its cations' strongest Bragg peak is over half a perfect crystal's. Glassy ones have 0.15 to 0.4 of it, and some lie between.", "The hybrid's gaps of these glasses can miss those of real films by about 2 eV either way. Silica's is 9.9 eV against a measured 8.9 (Afanas'ev and Stesmans, 2000), and MgO's barriers on GaN are 2.3 eV for holes and 0.1 for electrons, against a measured 1.2 and 2.8 (Supardan and colleagues, 2019)."], "quench_ps": 13.8, "partly_crystallised": false, "strongest_bragg_peak_of_the_cations": 0.335, "barriers_ev": {"electrons": null, "holes": null}, "r2scan_gap_at_one_k_point_ev": 0.029, "largest_force_left_ev_angstrom": 0.311, "structure_from_learned_potential": {"lattice_angstrom": [[9.228, 5.328, 0.0], [-9.228, 5.328, 0.0], [0.0, 0.0, 43.969]], "sites_fractional": [["Si", 0.9944, 0.5001, 0.6228], ["Si", 0.1623, 0.8345, 0.6258], ["Si", 0.9966, 0.0046, 0.6224], ["Si", 0.1642, 0.3366, 0.6237], ["Si", 0.3294, 0.668, 0.6241], ["Si", 0.3269, 0.1696, 0.6243], ["Si", 0.4927, 0.4996, 0.624], ["Si", 0.662, 0.8318, 0.6238], ["Si", 0.4969, 0.999, 0.6236], ["Si", 0.6613, 0.3341, 0.6229], ["Si", 0.8324, 0.6716, 0.6253], ["Si", 0.8278, 0.1651, 0.6225], ["C", 0.162, 0.6677, 0.6095], ["C", 0.3302, 0.0018, 0.6105], ["C", 0.1644, 0.1704, 0.6083], ["C", 0.3301, 0.5021, 0.6086], ["C", 0.4971, 0.8337, 0.6089], ["C", 0.4952, 0.334, 0.6092], ["C", 0.663, 0.6659, 0.6099], ["C", 0.827, 0.9992, 0.6084], ["C", 0.6624, 0.1671, 0.6085], ["C", 0.8291, 0.5023, 0.6092], ["C", 0.9981, 0.8357, 0.6093], ["C", 0.9956, 0.3329, 0.6092], ["Si", 0.1658, 0.6671, 0.5666], ["Si", 0.3325, 0.0002, 0.567], ["Si", 0.1667, 0.1675, 0.5661], ["Si", 0.3329, 0.5004, 0.5663], ["Si", 0.4996, 0.8333, 0.5663], ["Si", 0.4989, 0.3333, 0.5664], ["Si", 0.6661, 0.6665, 0.5668], ["Si", 0.8319, 0.9996, 0.566], ["Si", 0.6657, 0.1665, 0.566], ["Si", 0.8327, 0.5009, 0.5664], ["Si", 0.9998, 0.8333, 0.5667], ["Si", 0.9994, 0.3331, 0.5662], ["C", 0.1667, 0.5, 0.5518], ["C", 0.3333, 0.8333, 0.5518], ["C", 0.1667, 1.0, 0.5518], ["C", 0.3333, 0.3333, 0.5518], ["C", 0.5, 0.6667, 0.5518], ["C", 0.5, 0.1667, 0.5518], ["C", 0.6667, 0.5, 0.5518], ["C", 0.8333, 0.8333, 0.5518], ["C", 0.6667, 1.0, 0.5518], ["C", 0.8333, 0.3333, 0.5518], ["C", 0.0, 0.6667, 0.5518], ["C", 0.0, 0.1667, 0.5518], ["Si", 0.1667, 0.5, 0.5087], ["Si", 0.3333, 0.8333, 0.5087], ["Si", 0.1667, 1.0, 0.5087], ["Si", 0.3333, 0.3333, 0.5087], ["Si", 0.5, 0.6667, 0.5087], ["Si", 0.5, 0.1667, 0.5087], ["Si", 0.6667, 0.5, 0.5087], ["Si", 0.8333, 0.8333, 0.5087], ["Si", 0.6667, 1.0, 0.5087], ["Si", 0.8333, 0.3333, 0.5087], ["Si", 0.0, 0.6667, 0.5087], ["Si", 0.0, 0.1667, 0.5087], ["C", 0.1667, 0.6667, 0.4944], ["C", 0.3333, 0.0, 0.4944], ["C", 0.1667, 0.1667, 0.4944], ["C", 0.3333, 0.5, 0.4944], ["C", 0.5, 0.8333, 0.4944], ["C", 0.5, 0.3333, 0.4944], ["C", 0.6667, 0.6667, 0.4944], ["C", 0.8333, 0.0, 0.4944], ["C", 0.6667, 0.1667, 0.4944], ["C", 0.8333, 0.5, 0.4944], ["C", 0.0, 0.8333, 0.4944], ["C", 0.0, 0.3333, 0.4944], ["Si", 0.1667, 0.6667, 0.4515], ["Si", 0.3333, 0.0, 0.4515], ["Si", 0.1667, 0.1667, 0.4515], ["Si", 0.3333, 0.5, 0.4515], ["Si", 0.5, 0.8333, 0.4515], ["Si", 0.5, 0.3333, 0.4515], ["Si", 0.6667, 0.6667, 0.4515], ["Si", 0.8333, 0.0, 0.4515], ["Si", 0.6667, 0.1667, 0.4515], ["Si", 0.8333, 0.5, 0.4515], ["Si", 0.0, 0.8333, 0.4515], ["Si", 0.0, 0.3333, 0.4515], ["C", 1.0, 0.5, 0.4373], ["C", 0.1667, 0.8333, 0.4373], ["C", 0.0, 0.0, 0.4373], ["C", 0.1667, 0.3333, 0.4373], ["C", 0.3333, 0.6667, 0.4373], ["C", 0.3333, 0.1667, 0.4373], ["C", 0.5, 0.5, 0.4373], ["C", 0.6667, 0.8333, 0.4373], ["C", 0.5, 1.0, 0.4373], ["C", 0.6667, 0.3333, 0.4373], ["C", 0.8333, 0.6667, 0.4373], ["C", 0.8333, 0.1667, 0.4373], ["Si", 1.0, 0.5, 0.3942], ["Si", 0.1667, 0.8333, 0.3942], ["Si", 0.0, 0.0, 0.3942], ["Si", 0.1667, 0.3333, 0.3942], ["Si", 0.3333, 0.6667, 0.3942], ["Si", 0.3333, 0.1667, 0.3942], ["Si", 0.5, 0.5, 0.3942], ["Si", 0.6667, 0.8333, 0.3942], ["Si", 0.5, 1.0, 0.3942], ["Si", 0.6667, 0.3333, 0.3942], ["Si", 0.8333, 0.6667, 0.3942], ["Si", 0.8333, 0.1667, 0.3942], ["C", 0.1667, 0.6667, 0.3799], ["C", 0.3333, 0.0, 0.3799], ["C", 0.1667, 0.1667, 0.3799], ["C", 0.3333, 0.5, 0.3799], ["C", 0.5, 0.8333, 0.3799], ["C", 0.5, 0.3333, 0.3799], ["C", 0.6667, 0.6667, 0.3799], ["C", 0.8333, 0.0, 0.3799], ["C", 0.6667, 0.1667, 0.3799], ["C", 0.8333, 0.5, 0.3799], ["C", 0.0, 0.8333, 0.3799], ["C", 0.0, 0.3333, 0.3799], ["H", 0.1667, 0.6667, 0.3555], ["H", 0.3333, 0.0, 0.3555], ["H", 0.1667, 0.1667, 0.3555], ["H", 0.3333, 0.5, 0.3555], ["H", 0.5, 0.8333, 0.3555], ["H", 0.5, 0.3333, 0.3555], ["H", 0.6667, 0.6667, 0.3555], ["H", 0.8333, 0.0, 0.3555], ["H", 0.6667, 0.1667, 0.3555], ["H", 0.8333, 0.5, 0.3555], ["H", 0.0, 0.8333, 0.3555], ["H", 0.0, 0.3333, 0.3555], ["Si", 0.0029, 0.4984, 0.9998], ["Si", 0.1741, 0.8336, 0.0008], ["Si", 0.0069, 0.9976, 0.0012], ["Si", 0.1703, 0.3356, 0.9992], ["Si", 0.3363, 0.6636, 0.9986], ["Si", 0.3378, 0.1642, 0.0005], ["Si", 0.5024, 0.4971, 0.997], ["Si", 0.6721, 0.8335, 0.9977], ["Si", 0.5063, 0.0024, 0.0004], ["Si", 0.6728, 0.3364, 1.0], ["Si", 0.8391, 0.6682, 0.0007], ["Si", 0.8402, 0.1641, 0.0004], ["C", 0.1707, 0.6655, 0.014], ["C", 0.3387, 0.9994, 0.0151], ["C", 0.1711, 0.1681, 0.0139], ["C", 0.3376, 0.4995, 0.0138], ["C", 0.5041, 0.8326, 0.0129], ["C", 0.5032, 0.3327, 0.0139], ["C", 0.6686, 0.6658, 0.0131], ["C", 0.838, 0.997, 0.0143], ["C", 0.6734, 0.1679, 0.0142], ["C", 0.8383, 0.5014, 0.0148], ["C", 0.007, 0.833, 0.0152], ["C", 0.0033, 0.3324, 0.0146], ["Si", 0.1674, 0.6663, 0.057], ["Si", 0.3343, 0.9999, 0.0576], ["Si", 0.1675, 0.1675, 0.057], ["Si", 0.3343, 0.5, 0.0566], ["Si", 0.5006, 0.8327, 0.0565], ["Si", 0.5005, 0.3337, 0.0568], ["Si", 0.6662, 0.6663, 0.0564], ["Si", 0.8337, 0.999, 0.0572], ["Si", 0.6679, 0.1671, 0.0571], ["Si", 0.8341, 0.5002, 0.0573], ["Si", 0.0011, 0.8331, 0.0577], ["Si", 0.0006, 0.3333, 0.0572], ["C", 0.1667, 0.5, 0.0715], ["C", 0.3333, 0.8333, 0.0715], ["C", 0.1667, 1.0, 0.0715], ["C", 0.3333, 0.3333, 0.0715], ["C", 0.5, 0.6667, 0.0715], ["C", 0.5, 0.1667, 0.0715], ["C", 0.6667, 0.5, 0.0715], ["C", 0.8333, 0.8333, 0.0715], ["C", 0.6667, 1.0, 0.0715], ["C", 0.8333, 0.3333, 0.0715], ["C", 0.0, 0.6667, 0.0715], ["C", 0.0, 0.1667, 0.0715], ["Si", 0.1667, 0.5, 0.1145], ["Si", 0.3333, 0.8333, 0.1145], ["Si", 0.1667, 1.0, 0.1145], ["Si", 0.3333, 0.3333, 0.1145], ["Si", 0.5, 0.6667, 0.1145], ["Si", 0.5, 0.1667, 0.1145], ["Si", 0.6667, 0.5, 0.1145], ["Si", 0.8333, 0.8333, 0.1145], ["Si", 0.6667, 1.0, 0.1145], ["Si", 0.8333, 0.3333, 0.1145], ["Si", 0.0, 0.6667, 0.1145], ["Si", 0.0, 0.1667, 0.1145], ["C", 0.1667, 0.6667, 0.1289], ["C", 0.3333, 0.0, 0.1289], ["C", 0.1667, 0.1667, 0.1289], ["C", 0.3333, 0.5, 0.1289], ["C", 0.5, 0.8333, 0.1289], ["C", 0.5, 0.3333, 0.1289], ["C", 0.6667, 0.6667, 0.1289], ["C", 0.8333, 0.0, 0.1289], ["C", 0.6667, 0.1667, 0.1289], ["C", 0.8333, 0.5, 0.1289], ["C", 0.0, 0.8333, 0.1289], ["C", 0.0, 0.3333, 0.1289], ["Si", 0.1667, 0.6667, 0.1718], ["Si", 0.3333, 0.0, 0.1718], ["Si", 0.1667, 0.1667, 0.1718], ["Si", 0.3333, 0.5, 0.1718], ["Si", 0.5, 0.8333, 0.1718], ["Si", 0.5, 0.3333, 0.1718], ["Si", 0.6667, 0.6667, 0.1718], ["Si", 0.8333, 0.0, 0.1718], ["Si", 0.6667, 0.1667, 0.1718], ["Si", 0.8333, 0.5, 0.1718], ["Si", 0.0, 0.8333, 0.1718], ["Si", 0.0, 0.3333, 0.1718], ["C", 1.0, 0.5, 0.186], ["C", 0.1667, 0.8333, 0.186], ["C", 0.0, 0.0, 0.186], ["C", 0.1667, 0.3333, 0.186], ["C", 0.3333, 0.6667, 0.186], ["C", 0.3333, 0.1667, 0.186], ["C", 0.5, 0.5, 0.186], ["C", 0.6667, 0.8333, 0.186], ["C", 0.5, 1.0, 0.186], ["C", 0.6667, 0.3333, 0.186], ["C", 0.8333, 0.6667, 0.186], ["C", 0.8333, 0.1667, 0.186], ["Si", 1.0, 0.5, 0.2291], ["Si", 0.1667, 0.8333, 0.2291], ["Si", 0.0, 0.0, 0.2291], ["Si", 0.1667, 0.3333, 0.2291], ["Si", 0.3333, 0.6667, 0.2291], ["Si", 0.3333, 0.1667, 0.2291], ["Si", 0.5, 0.5, 0.2291], ["Si", 0.6667, 0.8333, 0.2291], ["Si", 0.5, 1.0, 0.2291], ["Si", 0.6667, 0.3333, 0.2291], ["Si", 0.8333, 0.6667, 0.2291], ["Si", 0.8333, 0.1667, 0.2291], ["C", 0.1667, 0.6667, 0.2434], ["C", 0.3333, 0.0, 0.2434], ["C", 0.1667, 0.1667, 0.2434], ["C", 0.3333, 0.5, 0.2434], ["C", 0.5, 0.8333, 0.2434], ["C", 0.5, 0.3333, 0.2434], ["C", 0.6667, 0.6667, 0.2434], ["C", 0.8333, 0.0, 0.2434], ["C", 0.6667, 0.1667, 0.2434], ["C", 0.8333, 0.5, 0.2434], ["C", 0.0, 0.8333, 0.2434], ["C", 0.0, 0.3333, 0.2434], ["H", 0.1667, 0.6667, 0.2677], ["H", 0.3333, 0.0, 0.2677], ["H", 0.1667, 0.1667, 0.2677], ["H", 0.3333, 0.5, 0.2677], ["H", 0.5, 0.8333, 0.2677], ["H", 0.5, 0.3333, 0.2677], ["H", 0.6667, 0.6667, 0.2677], ["H", 0.8333, 0.0, 0.2677], ["H", 0.6667, 0.1667, 0.2677], ["H", 0.8333, 0.5, 0.2677], ["H", 0.0, 0.8333, 0.2677], ["H", 0.0, 0.3333, 0.2677], ["Sn", 0.9809, 0.1905, 0.7347], ["O", 0.9671, 0.3603, 0.9047], ["O", 0.6584, 0.3315, 0.66], ["O", 0.1617, 0.8364, 0.6628], ["O", 0.8511, 0.6804, 0.9641], ["O", 0.9364, 0.6196, 0.9128], ["O", 0.4802, 0.492, 0.6611], ["Sn", 0.3872, 0.7977, 0.8219], ["O", 0.6849, 0.3471, 0.9636], ["O", 0.9823, 0.4911, 0.66], ["O", 0.1913, 0.8817, 0.7252], ["O", 0.4875, 0.9815, 0.9036], ["Sn", 0.3884, 0.6556, 0.7534], ["O", 0.5843, 0.6705, 0.7484], ["La", 0.6879, 0.5298, 0.9217], ["O", 0.1473, 0.1801, 0.7147], ["La", 0.0986, 0.8016, 0.7724], ["O", 0.6092, 0.3165, 0.81], ["O", 0.7824, 0.1707, 0.8499], ["O", 0.6547, 0.1523, 0.7098], ["La", 0.5561, 0.1751, 0.8594], ["O", 0.0465, 0.1514, 0.9113], ["O", 0.9208, 0.703, 0.8491], ["Sn", 0.37, 0.0207, 0.9331], ["O", 0.8687, 0.8346, 0.9112], ["O", 0.3787, 0.965, 0.8391], ["Sn", 0.1104, 0.4944, 0.7974], ["O", 0.6127, 0.5729, 0.8291], ["O", 0.6592, 0.8285, 0.6612], ["La", 0.3828, 0.473, 0.8495], ["O", 0.5116, 0.0141, 0.9632], ["Sn", 0.7759, 0.8318, 0.7651], ["O", 0.4846, 0.7489, 0.8534], ["Sn", 0.7603, 0.5134, 0.8295], ["O", 0.319, 0.1788, 0.6614], ["O", 0.779, 0.1789, 0.7649], ["Sn", 0.6552, 0.9779, 0.6877], ["O", 0.8713, 0.7426, 0.7404], ["La", 0.4711, 0.7536, 0.9128], ["O", 0.8025, 0.4749, 0.7135], ["Sn", 0.5779, 0.0071, 0.7583], ["O", 0.3909, 0.8436, 0.7774], ["O", 0.1886, 0.9661, 0.9091], ["O", 0.9088, 0.5055, 0.7975], ["La", 0.0302, 0.5698, 0.8711], ["O", 0.8546, 0.8358, 0.8059], ["O", 0.8091, 0.992, 0.7161], ["Sn", 0.8674, 0.9958, 0.9356], ["O", 0.1858, 0.8451, 0.963], ["O", 0.9778, 0.055, 0.8517], ["La", 0.7309, 0.3611, 0.7595], ["O", 0.1688, 0.6128, 0.756], ["O", 0.217, 0.6744, 0.9075], ["Sn", 0.8159, 0.3315, 0.6858], ["O", 0.3403, 0.5825, 0.7985], ["O", 0.3312, 0.2313, 0.8616], ["O", 0.0656, 0.3142, 0.7748], ["O", 0.0033, 0.4915, 0.963], ["La", 0.7194, 0.2148, 0.9274], ["La", 0.0089, 0.9048, 0.6973], ["La", 0.1606, 0.9893, 0.8511], ["O", 0.5017, 0.4896, 0.9603], ["O", 0.761, 0.0294, 0.9025], ["O", 0.3291, 0.6537, 0.9615], ["O", 0.5025, 0.9961, 0.6611], ["O", 0.3178, 0.5248, 0.7163], ["O", 0.3297, 0.1474, 0.9636], ["La", 0.2939, 0.2729, 0.9213], ["O", 0.8345, 0.6824, 0.6622], ["La", 0.1675, 0.6316, 0.6971], ["La", 0.9001, 0.1202, 0.8069], ["O", 0.845, 0.1506, 0.9632], ["O", 0.1665, 0.3499, 0.6603], ["Sn", 0.3039, 0.3491, 0.6909], ["O", 0.9758, 0.3514, 0.7133], ["O", 0.5026, 0.2309, 0.9133], ["O", 0.9925, 0.0193, 0.6582], ["O", 0.1692, 0.6828, 0.8219], ["La", 0.4005, 0.0871, 0.7013], ["La", 0.657, 0.5745, 0.7013], ["O", 0.0897, 0.3846, 0.839], ["O", 0.4842, 0.1343, 0.7575], ["Sn", 0.9458, 0.1952, 0.8772], ["Sn", 0.0188, 0.8057, 0.9339], ["O", 0.5773, 0.6178, 0.891], ["O", 0.0118, 0.9855, 0.9638], ["O", 0.9628, 0.0326, 0.7626], ["O", 0.7442, 0.4205, 0.8705], ["O", 0.3253, 0.6725, 0.6604], ["O", 0.6595, 0.9147, 0.7869], ["Sn", 0.3727, 0.2176, 0.7837], ["Sn", 0.1502, 0.4944, 0.934], ["O", 0.4632, 0.3367, 0.7137], ["O", 0.2115, 0.0213, 0.7985], ["O", 0.4941, 0.8659, 0.7224], ["O", 0.1696, 0.3424, 0.962], ["O", 0.8124, 0.1611, 0.6602], ["La", 0.7504, 0.7992, 0.8556], ["O", 0.6816, 0.8463, 0.9603], ["O", 0.2836, 0.4694, 0.9034]]}, "structure_after_r2scan": {"lattice_angstrom": [[9.228, 5.328, 0.0], [-9.228, 5.328, 0.0], [0.0, 0.0, 43.969]], "sites_fractional": [["Si", 0.9961, 0.5004, 0.623], ["Si", 0.1645, 0.8341, 0.6253], ["Si", 0.9969, 0.0064, 0.6221], ["Si", 0.1654, 0.3365, 0.624], ["Si", 0.3313, 0.6684, 0.6242], ["Si", 0.3275, 0.1687, 0.6248], ["Si", 0.4935, 0.4994, 0.6241], ["Si", 0.6635, 0.8323, 0.6241], ["Si", 0.499, 0.9998, 0.624], ["Si", 0.6627, 0.3342, 0.6234], ["Si", 0.8338, 0.672, 0.625], ["Si", 0.8295, 0.1656, 0.6227], ["C", 0.1624, 0.6666, 0.6092], ["C", 0.3311, 0.001, 0.6105], ["C", 0.1649, 0.1698, 0.6083], ["C", 0.3299, 0.5011, 0.6086], ["C", 0.4974, 0.8332, 0.609], ["C", 0.4952, 0.3327, 0.6095], ["C", 0.6626, 0.6652, 0.6099], ["C", 0.8257, 0.9984, 0.6081], ["C", 0.6631, 0.1668, 0.6086], ["C", 0.8295, 0.5016, 0.6092], ["C", 0.9986, 0.8359, 0.6092], ["C", 0.9962, 0.3324, 0.6092], ["Si", 0.1665, 0.6672, 0.5665], ["Si", 0.3333, 0.0007, 0.567], ["Si", 0.1674, 0.1681, 0.5661], ["Si", 0.3334, 0.5007, 0.5663], ["Si", 0.5002, 0.8336, 0.5664], ["Si", 0.4994, 0.3335, 0.5666], ["Si", 0.6664, 0.6667, 0.5668], ["Si", 0.8321, 0.9998, 0.5659], ["Si", 0.6663, 0.1669, 0.5662], ["Si", 0.8331, 0.501, 0.5665], ["Si", 0.0005, 0.834, 0.5666], ["Si", 0.9999, 0.3333, 0.5663], ["C", 0.1667, 0.5, 0.5518], ["C", 0.3333, 0.8333, 0.5518], ["C", 0.1667, 1.0, 0.5518], ["C", 0.3333, 0.3333, 0.5518], ["C", 0.5, 0.6667, 0.5518], ["C", 0.5, 0.1667, 0.5518], ["C", 0.6667, 0.5, 0.5518], ["C", 0.8333, 0.8333, 0.5518], ["C", 0.6667, 1.0, 0.5518], ["C", 0.8333, 0.3333, 0.5518], ["C", 0.0, 0.6667, 0.5518], ["C", 0.0, 0.1667, 0.5518], ["Si", 0.1667, 0.5, 0.5087], ["Si", 0.3333, 0.8333, 0.5087], ["Si", 0.1667, 1.0, 0.5087], ["Si", 0.3333, 0.3333, 0.5087], ["Si", 0.5, 0.6667, 0.5087], ["Si", 0.5, 0.1667, 0.5087], ["Si", 0.6667, 0.5, 0.5087], ["Si", 0.8333, 0.8333, 0.5087], ["Si", 0.6667, 1.0, 0.5087], ["Si", 0.8333, 0.3333, 0.5087], ["Si", 0.0, 0.6667, 0.5087], ["Si", 0.0, 0.1667, 0.5087], ["C", 0.1667, 0.6667, 0.4944], ["C", 0.3333, 0.0, 0.4944], ["C", 0.1667, 0.1667, 0.4944], ["C", 0.3333, 0.5, 0.4944], ["C", 0.5, 0.8333, 0.4944], ["C", 0.5, 0.3333, 0.4944], ["C", 0.6667, 0.6667, 0.4944], ["C", 0.8333, 0.0, 0.4944], ["C", 0.6667, 0.1667, 0.4944], ["C", 0.8333, 0.5, 0.4944], ["C", 0.0, 0.8333, 0.4944], ["C", 0.0, 0.3333, 0.4944], ["Si", 0.1667, 0.6667, 0.4515], ["Si", 0.3333, 0.0, 0.4515], ["Si", 0.1667, 0.1667, 0.4515], ["Si", 0.3333, 0.5, 0.4515], ["Si", 0.5, 0.8333, 0.4515], ["Si", 0.5, 0.3333, 0.4515], ["Si", 0.6667, 0.6667, 0.4515], ["Si", 0.8333, 0.0, 0.4515], ["Si", 0.6667, 0.1667, 0.4515], ["Si", 0.8333, 0.5, 0.4515], ["Si", 0.0, 0.8333, 0.4515], ["Si", 0.0, 0.3333, 0.4515], ["C", 1.0, 0.5, 0.4373], ["C", 0.1667, 0.8333, 0.4373], ["C", 0.0, 0.0, 0.4373], ["C", 0.1667, 0.3333, 0.4373], ["C", 0.3333, 0.6667, 0.4373], ["C", 0.3333, 0.1667, 0.4373], ["C", 0.5, 0.5, 0.4373], ["C", 0.6667, 0.8333, 0.4373], ["C", 0.5, 1.0, 0.4373], ["C", 0.6667, 0.3333, 0.4373], ["C", 0.8333, 0.6667, 0.4373], ["C", 0.8333, 0.1667, 0.4373], ["Si", 1.0, 0.5, 0.3942], ["Si", 0.1667, 0.8333, 0.3942], ["Si", 0.0, 0.0, 0.3942], ["Si", 0.1667, 0.3333, 0.3942], ["Si", 0.3333, 0.6667, 0.3942], ["Si", 0.3333, 0.1667, 0.3942], ["Si", 0.5, 0.5, 0.3942], ["Si", 0.6667, 0.8333, 0.3942], ["Si", 0.5, 1.0, 0.3942], ["Si", 0.6667, 0.3333, 0.3942], ["Si", 0.8333, 0.6667, 0.3942], ["Si", 0.8333, 0.1667, 0.3942], ["C", 0.1667, 0.6667, 0.3799], ["C", 0.3333, 0.0, 0.3799], ["C", 0.1667, 0.1667, 0.3799], ["C", 0.3333, 0.5, 0.3799], ["C", 0.5, 0.8333, 0.3799], ["C", 0.5, 0.3333, 0.3799], ["C", 0.6667, 0.6667, 0.3799], ["C", 0.8333, 0.0, 0.3799], ["C", 0.6667, 0.1667, 0.3799], ["C", 0.8333, 0.5, 0.3799], ["C", 0.0, 0.8333, 0.3799], ["C", 0.0, 0.3333, 0.3799], ["H", 0.1667, 0.6667, 0.3555], ["H", 0.3333, 0.0, 0.3555], ["H", 0.1667, 0.1667, 0.3555], ["H", 0.3333, 0.5, 0.3555], ["H", 0.5, 0.8333, 0.3555], ["H", 0.5, 0.3333, 0.3555], ["H", 0.6667, 0.6667, 0.3555], ["H", 0.8333, 0.0, 0.3555], ["H", 0.6667, 0.1667, 0.3555], ["H", 0.8333, 0.5, 0.3555], ["H", 0.0, 0.8333, 0.3555], ["H", 0.0, 0.3333, 0.3555], ["Si", 0.0014, 0.4991, 1.0], ["Si", 0.1726, 0.834, 0.0007], ["Si", 0.0062, 0.998, 0.0014], ["Si", 0.1687, 0.3365, 0.9991], ["Si", 0.3344, 0.664, 0.9987], ["Si", 0.3368, 0.1655, 0.0006], ["Si", 0.5008, 0.4972, 0.9979], ["Si", 0.6703, 0.8334, 0.9982], ["Si", 0.5042, 0.002, 0.0004], ["Si", 0.6717, 0.3367, 0.0001], ["Si", 0.8388, 0.6688, 0.001], ["Si", 0.8388, 0.1643, 0.0006], ["C", 0.1691, 0.6659, 0.0141], ["C", 0.337, 0.9996, 0.015], ["C", 0.17, 0.1686, 0.0138], ["C", 0.3358, 0.4996, 0.0139], ["C", 0.5022, 0.8324, 0.0129], ["C", 0.502, 0.3324, 0.0142], ["C", 0.6676, 0.6655, 0.0132], ["C", 0.8369, 0.9971, 0.0144], ["C", 0.6715, 0.1673, 0.0141], ["C", 0.8367, 0.5013, 0.0149], ["C", 0.006, 0.8331, 0.0154], ["C", 0.0017, 0.3325, 0.0145], ["Si", 0.1673, 0.6666, 0.0569], ["Si", 0.3342, 0.0001, 0.0574], ["Si", 0.1676, 0.1679, 0.0569], ["Si", 0.3341, 0.5002, 0.0566], ["Si", 0.5005, 0.8329, 0.0565], ["Si", 0.5005, 0.3338, 0.0569], ["Si", 0.6664, 0.6665, 0.0565], ["Si", 0.8338, 0.9993, 0.0571], ["Si", 0.6678, 0.1672, 0.057], ["Si", 0.8342, 0.5004, 0.0573], ["Si", 0.0013, 0.8333, 0.0576], ["Si", 0.0005, 0.3335, 0.0571], ["C", 0.1667, 0.5, 0.0715], ["C", 0.3333, 0.8333, 0.0715], ["C", 0.1667, 1.0, 0.0715], ["C", 0.3333, 0.3333, 0.0715], ["C", 0.5, 0.6667, 0.0715], ["C", 0.5, 0.1667, 0.0715], ["C", 0.6667, 0.5, 0.0715], ["C", 0.8333, 0.8333, 0.0715], ["C", 0.6667, 1.0, 0.0715], ["C", 0.8333, 0.3333, 0.0715], ["C", 0.0, 0.6667, 0.0715], ["C", 0.0, 0.1667, 0.0715], ["Si", 0.1667, 0.5, 0.1145], ["Si", 0.3333, 0.8333, 0.1145], ["Si", 0.1667, 1.0, 0.1145], ["Si", 0.3333, 0.3333, 0.1145], ["Si", 0.5, 0.6667, 0.1145], ["Si", 0.5, 0.1667, 0.1145], ["Si", 0.6667, 0.5, 0.1145], ["Si", 0.8333, 0.8333, 0.1145], ["Si", 0.6667, 1.0, 0.1145], ["Si", 0.8333, 0.3333, 0.1145], ["Si", 0.0, 0.6667, 0.1145], ["Si", 0.0, 0.1667, 0.1145], ["C", 0.1667, 0.6667, 0.1289], ["C", 0.3333, 0.0, 0.1289], ["C", 0.1667, 0.1667, 0.1289], ["C", 0.3333, 0.5, 0.1289], ["C", 0.5, 0.8333, 0.1289], ["C", 0.5, 0.3333, 0.1289], ["C", 0.6667, 0.6667, 0.1289], ["C", 0.8333, 0.0, 0.1289], ["C", 0.6667, 0.1667, 0.1289], ["C", 0.8333, 0.5, 0.1289], ["C", 0.0, 0.8333, 0.1289], ["C", 0.0, 0.3333, 0.1289], ["Si", 0.1667, 0.6667, 0.1718], ["Si", 0.3333, 0.0, 0.1718], ["Si", 0.1667, 0.1667, 0.1718], ["Si", 0.3333, 0.5, 0.1718], ["Si", 0.5, 0.8333, 0.1718], ["Si", 0.5, 0.3333, 0.1718], ["Si", 0.6667, 0.6667, 0.1718], ["Si", 0.8333, 0.0, 0.1718], ["Si", 0.6667, 0.1667, 0.1718], ["Si", 0.8333, 0.5, 0.1718], ["Si", 0.0, 0.8333, 0.1718], ["Si", 0.0, 0.3333, 0.1718], ["C", 1.0, 0.5, 0.186], ["C", 0.1667, 0.8333, 0.186], ["C", 0.0, 0.0, 0.186], ["C", 0.1667, 0.3333, 0.186], ["C", 0.3333, 0.6667, 0.186], ["C", 0.3333, 0.1667, 0.186], ["C", 0.5, 0.5, 0.186], ["C", 0.6667, 0.8333, 0.186], ["C", 0.5, 1.0, 0.186], ["C", 0.6667, 0.3333, 0.186], ["C", 0.8333, 0.6667, 0.186], ["C", 0.8333, 0.1667, 0.186], ["Si", 1.0, 0.5, 0.2291], ["Si", 0.1667, 0.8333, 0.2291], ["Si", 0.0, 0.0, 0.2291], ["Si", 0.1667, 0.3333, 0.2291], ["Si", 0.3333, 0.6667, 0.2291], ["Si", 0.3333, 0.1667, 0.2291], ["Si", 0.5, 0.5, 0.2291], ["Si", 0.6667, 0.8333, 0.2291], ["Si", 0.5, 1.0, 0.2291], ["Si", 0.6667, 0.3333, 0.2291], ["Si", 0.8333, 0.6667, 0.2291], ["Si", 0.8333, 0.1667, 0.2291], ["C", 0.1667, 0.6667, 0.2434], ["C", 0.3333, 0.0, 0.2434], ["C", 0.1667, 0.1667, 0.2434], ["C", 0.3333, 0.5, 0.2434], ["C", 0.5, 0.8333, 0.2434], ["C", 0.5, 0.3333, 0.2434], ["C", 0.6667, 0.6667, 0.2434], ["C", 0.8333, 0.0, 0.2434], ["C", 0.6667, 0.1667, 0.2434], ["C", 0.8333, 0.5, 0.2434], ["C", 0.0, 0.8333, 0.2434], ["C", 0.0, 0.3333, 0.2434], ["H", 0.1667, 0.6667, 0.2677], ["H", 0.3333, 0.0, 0.2677], ["H", 0.1667, 0.1667, 0.2677], ["H", 0.3333, 0.5, 0.2677], ["H", 0.5, 0.8333, 0.2677], ["H", 0.5, 0.3333, 0.2677], ["H", 0.6667, 0.6667, 0.2677], ["H", 0.8333, 0.0, 0.2677], ["H", 0.6667, 0.1667, 0.2677], ["H", 0.8333, 0.5, 0.2677], ["H", 0.0, 0.8333, 0.2677], ["H", 0.0, 0.3333, 0.2677], ["Sn", 0.9859, 0.1927, 0.7369], ["O", 0.9599, 0.3615, 0.9048], ["O", 0.6606, 0.3303, 0.6604], ["O", 0.1621, 0.8307, 0.6621], ["O", 0.8522, 0.6811, 0.9644], ["O", 0.9267, 0.6165, 0.9122], ["O", 0.4794, 0.4904, 0.6611], ["Sn", 0.3987, 0.8223, 0.8238], ["O", 0.6812, 0.3457, 0.9636], ["O", 0.9864, 0.4924, 0.6601], ["O", 0.2071, 0.8942, 0.7247], ["O", 0.4873, 0.9948, 0.9039], ["Sn", 0.3957, 0.6606, 0.7539], ["O", 0.5891, 0.6765, 0.7474], ["La", 0.6812, 0.5335, 0.9242], ["O", 0.1483, 0.1838, 0.7155], ["La", 0.1064, 0.814, 0.7717], ["O", 0.616, 0.3626, 0.8042], ["O", 0.7821, 0.1851, 0.8522], ["O", 0.6643, 0.1556, 0.71], ["La", 0.5645, 0.2209, 0.8574], ["O", 0.0408, 0.1496, 0.9119], ["O", 0.9428, 0.75, 0.8487], ["Sn", 0.3669, 0.0277, 0.9332], ["O", 0.8664, 0.834, 0.9128], ["O", 0.4027, 0.9979, 0.8384], ["Sn", 0.1245, 0.511, 0.7974], ["O", 0.6188, 0.6078, 0.8328], ["O", 0.6614, 0.8293, 0.6616], ["La", 0.3829, 0.4905, 0.8502], ["O", 0.5061, 0.0116, 0.963], ["Sn", 0.7858, 0.8366, 0.7619], ["O", 0.4824, 0.7626, 0.8559], ["Sn", 0.7785, 0.5706, 0.8224], ["O", 0.3157, 0.1728, 0.6619], ["O", 0.7895, 0.1837, 0.7654], ["Sn", 0.6618, 0.9809, 0.688], ["O", 0.8734, 0.7629, 0.7307], ["La", 0.463, 0.7641, 0.9146], ["O", 0.8075, 0.4803, 0.7127], ["Sn", 0.5935, 0.011, 0.7587], ["O", 0.4119, 0.8534, 0.7788], ["O", 0.186, 0.9697, 0.909], ["O", 0.9264, 0.5125, 0.7984], ["La", 0.0193, 0.5735, 0.8688], ["O", 0.8531, 0.7356, 0.7911], ["O", 0.8115, 0.9981, 0.7188], ["Sn", 0.8647, 0.9947, 0.9372], ["O", 0.1846, 0.847, 0.9628], ["O", 0.9707, 0.0572, 0.8509], ["La", 0.7557, 0.3768, 0.7593], ["O", 0.1811, 0.6278, 0.7559], ["O", 0.2063, 0.6776, 0.9076], ["Sn", 0.8221, 0.3341, 0.686], ["O", 0.3469, 0.5864, 0.7982], ["O", 0.337, 0.25, 0.8612], ["O", 0.0763, 0.3268, 0.7746], ["O", 0.9996, 0.4945, 0.9632], ["La", 0.7114, 0.2093, 0.9279], ["La", 0.0289, 0.917, 0.6946], ["La", 0.1658, 0.9989, 0.8506], ["O", 0.4966, 0.4873, 0.9611], ["O", 0.7556, 0.0199, 0.9028], ["O", 0.324, 0.6542, 0.9616], ["O", 0.5066, 0.9973, 0.6613], ["O", 0.3186, 0.5277, 0.7167], ["O", 0.3304, 0.1528, 0.9634], ["La", 0.2911, 0.2806, 0.9218], ["O", 0.8373, 0.6848, 0.6615], ["La", 0.1719, 0.6363, 0.6975], ["La", 0.9085, 0.1526, 0.8086], ["O", 0.8423, 0.1501, 0.9632], ["O", 0.1672, 0.3478, 0.6606], ["Sn", 0.3045, 0.354, 0.6919], ["O", 0.9769, 0.3527, 0.7149], ["O", 0.5081, 0.2489, 0.9126], ["O", 0.9857, 0.0248, 0.6574], ["O", 0.1833, 0.7034, 0.8224], ["La", 0.4157, 0.0979, 0.7021], ["La", 0.6624, 0.5824, 0.7003], ["O", 0.0947, 0.3979, 0.8379], ["O", 0.5038, 0.144, 0.7584], ["Sn", 0.938, 0.1927, 0.8791], ["Sn", 0.0188, 0.8025, 0.9334], ["O", 0.573, 0.6302, 0.8947], ["O", 0.0113, 0.9853, 0.9641], ["O", 0.9683, 0.0346, 0.7674], ["O", 0.7579, 0.4573, 0.8619], ["O", 0.3276, 0.6719, 0.6604], ["O", 0.684, 0.9207, 0.788], ["Sn", 0.3895, 0.2302, 0.7813], ["Sn", 0.1431, 0.4979, 0.9337], ["O", 0.462, 0.34, 0.7149], ["O", 0.2258, 0.0352, 0.7977], ["O", 0.5024, 0.8716, 0.7228], ["O", 0.1657, 0.3451, 0.9619], ["O", 0.8157, 0.1621, 0.6604], ["La", 0.7482, 0.8106, 0.8628], ["O", 0.6782, 0.8452, 0.9608], ["O", 0.2762, 0.4727, 0.9034]]}, "definitions": "The barrier for holes is the channel's valence edge less the insulator's, and that for electrons is the insulator's conduction edge less the channel's. By our own rule, the glass's valence edge passes over one filled level for every 20 anions, which in oxides usually puts it 0.2 to 0.7 eV under the highest, and with nitrogen can put it further. Its conduction edge passes over up to as many empty levels that are spread over fewer than ten atoms.", "notes_on_the_results": {"why_null": "Most of this design's stacks have no gap, so charge can cross their interfaces and pin the line-up. The mean barriers are left null, as are those of each stack with no gap."}, "run_times": ["r²SCAN and HSE06 on the channel's crystal (8 atoms): 8 s on 16 vCPUs (Intel Xeon).", "melt, quench and vibrations of the glass with PET-MAD, 6 runs (99 atoms): 1,789 to 1,853 s each on 4 vCPUs (AMD EPYC).", "r²SCAN relaxation of the glass in the DFT code, 6 runs (99 atoms): 141 to 544 s each on 16 vCPUs (AMD EPYC).", "levels of the glass in the DFT code, once with HSE06 and twice with dielectric-dependent PBE0, 6 runs (99 atoms): 330 to 465 s each on 16 vCPUs (AMD EPYC).", "melt and quench of the insulator on the channel with PET-MAD, 10 runs (268 atoms): 688 to 6,165 s each on 16 vCPUs (AMD EPYC, Intel Xeon).", "r²SCAN relaxation of the stack in the DFT code, 10 runs (364 atoms): 269 to 639 s each on 16 vCPUs (AMD EPYC, Intel Xeon)."]}